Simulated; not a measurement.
{"formula": "V2Fe3Ge2", "space_group": "R3m", "property": "spin–orbit splittings at the band edges", "method": {"name": "r²SCAN with spin–orbit coupling", "program": "dft", "known_error": "In our tests on 11 semiconductors with no atom heavier than tellurium, r²SCAN's split-off energies were typically 5% under the measured ones (in Carrier and Wei, arXiv:cond-mat/0403409), while its gaps are usually too narrow, and its spin splittings have had only one test against measurement (Sakano et al., arXiv:1205.3005)."}, "notes": ["The bands, and so the gap, were made self-consistent with spin–orbit coupling, with no atom moved.", "Coordinates of k are in the reciprocal axes of the conventional cell.", "The remaining notes are on the crystal's structure and ground state.", "r²SCAN puts the magnetic metals Cr, Fe and Co too low in energy beside many of their compounds, so one that has been made can seem unstable, most of all where that element is among its competing phases.", "In an intermetallic compound, boride, carbide or silicide of a transition metal, the gap in r²SCAN can be too wide as well as too narrow."], "caution": "Some of these results are doubtful; see the notes after them.", "structure": {"cell": {"a": 3.95, "c": 19.143}, "sites": [["V", "3a", 0, 0, 0], ["V", "3a", 0, 0, 0.4904], ["Fe", "3a", 0, 0, 0.1227], ["Fe", "3a", 0, 0, 0.6177], ["Fe", "3a", 0, 0, 0.8707], ["Ge", "3a", 0, 0, 0.2522], ["Ge", "3a", 0, 0, 0.7414]], "relaxed_in": "r²SCAN", "starting_structure": "a calculated one from the Open Quantum Materials Database"}, "values": {"r²SCAN_gap_without_the_coupling_eV": 0.46, "r²SCAN_gap_with_the_coupling_eV": 0.43, "valence_top_at": "near k = (0.02, 0, 0)", "conduction_bottom_at": "zone-boundary point k = (0, 0.5, 1)", "valence_spin_splitting_meV": 10, "valence_spin_splitting_coefficient_α_eV_Å": 0.19, "conduction_spin_splitting_meV": 0, "conduction_spin_splitting_coefficient_α_eV_Å": "under 0.05"}, "ground_state": {"method": "r²SCAN", "program": "dft", "energy_above_hull_meV_per_atom": 86, "magnetic_order": "none"}, "notes_on_the_results": {"notes": ["r²SCAN's gap with the coupling, 0.43 eV, is well under HSE06's with spin–orbit coupling, 1.23, which can make the spin splittings many times too large.", "Without the coupling, neither edge is a threefold level that lies clear of the other bands, so no split-off energy is given.", "Spins at the valence edge: the band's two branches lie 10 meV apart. The edge lies 0.029 Å⁻¹ from Γ, where time reversal makes them meet, and 2.7 meV higher than the band there. Near Γ they part by 2αk, with a linear coefficient α of 0.19 eV Å across [0 0 1] and next to nothing along it. The spins circle round the point at right angles to k, in Rashba's pattern. Their component along any one axis makes up at most 50% of their squared length, with each direction of k weighted by its splitting squared.", "Spins at the conduction edge: the band's two branches lie within 1 meV of each other. Near the zone-boundary point k = (0, 0.5, 1) they have no splitting that is linear in k, or one with a coefficient under 0.05 eV Å."]}, "run_times": {"this_property": ["r²SCAN+SOC single point with band energies (7 atoms, 196 k-points, with a search for the band edges): 29 s on 16 vCPUs (AMD EPYC)."]}}